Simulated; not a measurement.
{"material": "amorphous Ti₀.₈Si₀.₂O₂ on SiGe", "family": "amorphous insulators on silicon, germanium and other cubic channels", "design": {"channel": "SiGe", "host": "Ti", "guest": "Si", "share": 0.2, "nitrogen": 0}, "what": "one cell of amorphous Ti₀.₈Si₀.₂O₂", "formula": "Ti28O70Si7", "method": "Quenched from the melt with the learned potential PET-MAD, which also gave the vibrations, and relaxed with its cell in r²SCAN (our DFT code). The gap with vibrations is from one snapshot, so its difference from the gap at rest is noisy. A gap is at Γ. It passes over one filled level for every 20 anions, and up to as many empty ones that are spread over fewer than ten atoms. The number of empty levels that are passed over is 2 in r²SCAN, 1 in HSE06, and in dielectric-dependent PBE0 1 at rest and 2 in the snapshot. So those four gaps may not all end on the same level. With 1 empty level passed over in each, and the same filled ones, the gaps would be 3.63, 4.87, 6.08 and 5.88 eV. Our DFT code is version 0.2.0, and VASP is version 6.6.1, in our patched build r10. PET-MAD gives forces in two ways, as the gradient of its energy and by a quicker direct prediction, which needn't agree with it. This cell was quenched with the gradient, and the glasses in the method's own check against measurements with the direct forces. The optical permittivity is from r²SCAN in VASP.", "check_against_measurements": {"summary": "This method failed its check, against internal photoemission from one group on 12 channels and photoemission from seven groups on silicon. Between channels, a change in the insulator's conduction edge over the channel's valence edge was 0.68 eV off (root mean square), where 0.5 was allowed and predicting no change gives 0.70. A change of insulator was 0.69 eV off for electrons, against 0.64, and 0.87 for holes, against 0.92. Without silica, both were about twice as far off as predicting no change. Against internal photoemission, the conduction edges of insulators other than silica lay 0.5 eV too low on silicon, on average, and 0.5 eV too high on germanium. Barriers for holes were 0.7 eV too high on average, and Al₂O₃'s and HfO₂'s on silicon 0.9 to 2.3 eV too high. Nine of the alloy channels weren't compared, SiGe among them. The channel's gap, which the barrier for electrons subtracts, is unchecked, as are the density, the permittivity and the bonds.", "properties": {}}, "caveats": ["By our own rule, a cell is partly crystallised if its cations' strongest Bragg peak is over half a perfect crystal's. Glassy ones have 0.15 to 0.4 of it, and some lie between.", "The hybrid's gaps of these glasses can miss those of real films by about 2 eV either way. Silica's is 9.9 eV against a measured 8.9 (Afanas'ev and Stesmans, 2000)."], "quench_ps": 14.4, "partly_crystallised": false, "density_g_cm3": 2.592, "optical_permittivity_zz": 3.399, "gap_ev": {"r2scan": 3.646, "hse06": 4.871, "dielectric_dependent_pbe0": 6.077, "dielectric_dependent_pbe0_with_vibrations": 5.945}, "cations": {"Si": {"anions_around": 4.0, "median_bond_angstrom": 1.62}, "Ti": {"anions_around": 4.536, "median_bond_angstrom": 1.831}}, "largest_force_left_ev_angstrom": 0.035, "structure_from_learned_potential": {"lattice_angstrom": [[11.965, 0.0, 0.0], [0.0, 11.965, 0.0], [0.0, 0.0, 11.965]], "sites_fractional": [["Ti", 0.6584, 0.9627, 0.0524], ["O", 0.5814, 0.5952, 0.9344], ["Ti", 0.925, 0.6058, 0.1001], ["Ti", 0.7287, 0.6096, 0.8928], ["Si", 0.317, 0.4766, 0.1116], ["O", 0.215, 0.5454, 0.6128], ["O", 0.7841, 0.4051, 0.3207], ["Ti", 0.2091, 0.2964, 0.4113], ["Ti", 0.7093, 0.256, 0.5641], ["O", 0.7777, 0.9042, 0.1075], ["Ti", 0.4852, 0.2678, 0.1759], ["O", 0.8166, 0.6766, 0.414], ["O", 0.8179, 0.9355, 0.5223], ["O", 0.6243, 0.7992, 0.2952], ["O", 0.6245, 0.0051, 0.3818], ["O", 0.3767, 0.3698, 0.167], ["O", 0.781, 0.7519, 0.8816], ["Ti", 0.3914, 0.4027, 0.837], ["O", 0.0612, 0.2362, 0.9623], ["O", 0.2683, 0.3324, 0.8814], ["O", 0.5583, 0.2533, 0.6191], ["Ti", 0.9525, 0.3429, 0.9601], ["O", 0.6953, 0.1045, 0.6063], ["Si", 0.6909, 0.8395, 0.8293], ["Si", 0.0822, 0.8126, 0.0293], ["O", 0.4505, 0.5162, 0.5274], ["Ti", 0.9524, 0.6821, 0.3477], ["O", 0.0199, 0.6898, 0.0226], ["O", 0.0992, 0.8543, 0.9022], ["O", 0.3938, 0.7146, 0.6362], ["O", 0.6122, 0.7556, 0.7553], ["O", 0.1844, 0.4057, 0.314], ["O", 0.0094, 0.5638, 0.2413], ["O", 0.7503, 0.9393, 0.7619], ["Si", 0.8608, 0.4451, 0.7179], ["O", 0.4344, 0.1757, 0.0407], ["O", 0.2276, 0.8962, 0.6929], ["Ti", 0.5413, 0.089, 0.6589], ["Si", 0.6504, 0.4252, 0.3471], ["O", 0.403, 0.9728, 0.3784], ["O", 0.6215, 0.5552, 0.3428], ["O", 0.5235, 0.1052, 0.805], ["Ti", 0.9, 0.8794, 0.207], ["Ti", 0.0769, 0.4304, 0.2057], ["O", 0.625, 0.3711, 0.4723], ["Ti", 0.3365, 0.7401, 0.1241], ["O", 0.3869, 0.396, 0.6824], ["O", 0.9344, 0.4016, 0.8241], ["Ti", 0.0504, 0.1922, 0.6069], ["O", 0.8692, 0.7141, 0.1938], ["O", 0.4558, 0.1742, 0.2906], ["O", 0.9861, 0.8234, 0.3278], ["O", 0.046, 0.6388, 0.4636], ["Ti", 0.8504, 0.2726, 0.2978], ["Ti", 0.6686, 0.6922, 0.3896], ["O", 0.0839, 0.2921, 0.4979], ["O", 0.6012, 0.7341, 0.517], ["O", 0.6816, 0.1098, 0.9938], ["O", 0.7936, 0.344, 0.6518], ["O", 0.9127, 0.1347, 0.6228], ["Ti", 0.3605, 0.5673, 0.6405], ["O", 0.3327, 0.595, 0.1737], ["O", 0.2499, 0.1004, 0.8042], ["O", 0.6133, 0.889, 0.9289], ["Ti", 0.5351, 0.191, 0.9391], ["Ti", 0.8475, 0.9945, 0.6548], ["O", 0.9899, 0.3067, 0.2585], ["O", 0.387, 0.4958, 0.9899], ["O", 0.0656, 0.7079, 0.7001], ["O", 0.7818, 0.2026, 0.1816], ["O", 0.5538, 0.9848, 0.1573], ["Ti", 0.1709, 0.2216, 0.8564], ["O", 0.4128, 0.8202, 0.2179], ["Ti", 0.2719, 0.0374, 0.6681], ["Si", 0.7298, 0.222, 0.0598], ["O", 0.5222, 0.9381, 0.6394], ["Ti", 0.5218, 0.9145, 0.2868], ["O", 0.8505, 0.9994, 0.2973], ["Ti", 0.5271, 0.7884, 0.6337], ["O", 0.5113, 0.3248, 0.8654], ["O", 0.7677, 0.5294, 0.7687], ["O", 0.0955, 0.2592, 0.7341], ["Ti", 0.4674, 0.3665, 0.5479], ["O", 0.95, 0.5006, 0.6337], ["O", 0.4017, 0.719, 0.9838], ["Ti", 0.0681, 0.5933, 0.6019], ["O", 0.1997, 0.7961, 0.0932], ["O", 0.1866, 0.4485, 0.0957], ["O", 0.3587, 0.2995, 0.4673], ["O", 0.3939, 0.0984, 0.5799], ["O", 0.8055, 0.5648, 0.011], ["O", 0.6107, 0.2858, 0.0605], ["O", 0.1564, 0.0856, 0.5871], ["Si", 0.4487, 0.6076, 0.9291], ["O", 0.2345, 0.1557, 0.3627], ["O", 0.9783, 0.9312, 0.7033], ["Ti", 0.376, 0.1139, 0.4057], ["O", 0.8187, 0.2777, 0.9783], ["O", 0.9729, 0.4426, 0.0731], ["O", 0.4055, 0.5668, 0.8041], ["Ti", 0.7633, 0.0332, 0.4144], ["O", 0.5798, 0.3549, 0.2597], ["O", 0.7898, 0.1994, 0.4277], ["Ti", 0.0929, 0.8472, 0.7506], ["O", 0.0072, 0.8993, 0.1024]]}, "structure_after_r2scan": {"lattice_angstrom": [[11.848, -0.06, 0.265], [-0.06, 12.21, -0.226], [0.265, -0.226, 11.776]], "sites_fractional": [["Ti", 0.6592, 0.9617, 0.0544], ["O", 0.5794, 0.5953, 0.9191], ["Ti", 0.9241, 0.607, 0.0975], ["Ti", 0.7305, 0.609, 0.8843], ["Si", 0.3139, 0.4721, 0.125], ["O", 0.2174, 0.5342, 0.5963], ["O", 0.7803, 0.402, 0.3166], ["Ti", 0.2074, 0.3053, 0.4012], ["Ti", 0.7032, 0.26, 0.5573], ["O", 0.7821, 0.9078, 0.1013], ["Ti", 0.4858, 0.2794, 0.1804], ["O", 0.8089, 0.7064, 0.4242], ["O", 0.8326, 0.9439, 0.5254], ["O", 0.6319, 0.7883, 0.2789], ["O", 0.6325, 0.9867, 0.3891], ["O", 0.3608, 0.3641, 0.1807], ["O", 0.7677, 0.7476, 0.8473], ["Ti", 0.3912, 0.397, 0.8475], ["O", 0.0606, 0.2312, 0.9516], ["O", 0.279, 0.3132, 0.9001], ["O", 0.5579, 0.2647, 0.633], ["Ti", 0.9556, 0.3392, 0.9523], ["O", 0.6809, 0.1084, 0.5881], ["Si", 0.6843, 0.8462, 0.8166], ["Si", 0.0946, 0.8029, 0.0318], ["O", 0.4619, 0.5122, 0.5478], ["Ti", 0.9466, 0.6931, 0.3497], ["O", 0.0278, 0.6841, 0.0193], ["O", 0.1299, 0.8391, 0.9043], ["O", 0.3789, 0.7075, 0.6509], ["O", 0.5944, 0.7923, 0.73], ["O", 0.1642, 0.4182, 0.3188], ["O", 0.9945, 0.5653, 0.242], ["O", 0.753, 0.9488, 0.7639], ["Si", 0.868, 0.436, 0.7098], ["O", 0.434, 0.1819, 0.0463], ["O", 0.2308, 0.8868, 0.6741], ["Ti", 0.5329, 0.1039, 0.6517], ["Si", 0.6477, 0.4324, 0.35], ["O", 0.4049, 0.9885, 0.3765], ["O", 0.6312, 0.5609, 0.3707], ["O", 0.5253, 0.1126, 0.8024], ["Ti", 0.901, 0.8785, 0.2036], ["Ti", 0.0665, 0.4343, 0.2048], ["O", 0.6181, 0.3623, 0.4665], ["Ti", 0.3338, 0.7296, 0.1489], ["O", 0.3733, 0.3912, 0.6918], ["O", 0.9387, 0.3902, 0.8129], ["Ti", 0.0723, 0.1796, 0.6061], ["O", 0.8675, 0.719, 0.1933], ["O", 0.48, 0.1875, 0.2964], ["O", 0.991, 0.8266, 0.322], ["O", 0.0431, 0.6473, 0.46], ["Ti", 0.8469, 0.271, 0.2942], ["Ti", 0.6599, 0.7072, 0.3944], ["O", 0.0848, 0.2767, 0.4937], ["O", 0.5583, 0.7777, 0.496], ["O", 0.6761, 0.107, 0.9958], ["O", 0.8003, 0.337, 0.6413], ["O", 0.9333, 0.1236, 0.6465], ["Ti", 0.3544, 0.5611, 0.6522], ["O", 0.3277, 0.5876, 0.1943], ["O", 0.257, 0.0848, 0.7967], ["O", 0.6125, 0.8855, 0.931], ["Ti", 0.536, 0.1953, 0.9398], ["Ti", 0.8715, 0.9857, 0.6644], ["O", 0.9858, 0.3046, 0.2443], ["O", 0.3952, 0.4897, 0.0049], ["O", 0.0767, 0.6938, 0.7034], ["O", 0.7718, 0.1968, 0.1836], ["O", 0.55, 0.9725, 0.1655], ["Ti", 0.1814, 0.2099, 0.8523], ["O", 0.4092, 0.8066, 0.2479], ["Ti", 0.2896, 0.023, 0.6577], ["Si", 0.7292, 0.2173, 0.0594], ["O", 0.4511, 0.9585, 0.648], ["Ti", 0.5243, 0.9051, 0.2967], ["O", 0.8558, 0.9989, 0.2978], ["Ti", 0.4877, 0.8108, 0.6297], ["O", 0.5163, 0.3279, 0.8687], ["O", 0.773, 0.5194, 0.7638], ["O", 0.1267, 0.2582, 0.726], ["Ti", 0.4609, 0.3643, 0.5563], ["O", 0.9571, 0.4933, 0.623], ["O", 0.4043, 0.7102, 0.0055], ["Ti", 0.0728, 0.5894, 0.5908], ["O", 0.2001, 0.7861, 0.1113], ["O", 0.1838, 0.4512, 0.0959], ["O", 0.3507, 0.3174, 0.4641], ["O", 0.3996, 0.1302, 0.5675], ["O", 0.8043, 0.5777, 0.0065], ["O", 0.6145, 0.2888, 0.0616], ["O", 0.1767, 0.0758, 0.5721], ["Si", 0.4453, 0.6019, 0.9386], ["O", 0.244, 0.1718, 0.3423], ["O", 0.9897, 0.9112, 0.7128], ["Ti", 0.3783, 0.1281, 0.4001], ["O", 0.8234, 0.2687, 0.9769], ["O", 0.9686, 0.4454, 0.0641], ["O", 0.3887, 0.5615, 0.8185], ["Ti", 0.7678, 0.0322, 0.4225], ["O", 0.5691, 0.3864, 0.2531], ["O", 0.7943, 0.1981, 0.4262], ["Ti", 0.1083, 0.8319, 0.7515], ["O", 0.0125, 0.894, 0.0957]]}, "run_times": ["r²SCAN and HSE06 on the channel's crystal in our DFT code (8 atoms): 40 s on 16 vCPUs (AMD EPYC).", "melt and quench of the insulator on the channel with PET-MAD, 10 runs (224 atoms): 943 to 1,345 s each on 16 vCPUs (AMD EPYC).", "r²SCAN relaxation of the stack in our DFT code, 10 runs (224 atoms): 167 to 336 s each on 16 vCPUs (AMD EPYC).", "melt, quench and vibrations of the glass with PET-MAD, on its energy's gradient, 6 runs (105 atoms): 3,309 to 5,382 s each on 4 vCPUs (AMD EPYC, Intel Xeon).", "r²SCAN relaxation of the glass in our DFT code, 6 runs (105 atoms): 160 to 700 s each on 16 vCPUs (AMD EPYC).", "levels of the glass in our DFT code, once with HSE06 and twice with dielectric-dependent PBE0, 6 runs (105 atoms): 289 to 649 s each on 16 vCPUs (AMD EPYC, Intel Xeon)."]}